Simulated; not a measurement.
{"material": "Fm-3m HoTe(100) on P6₃/mcm Nb₅N₆(0001)", "family": "joints between two conductors", "design": {"substrate": "Nb5N6", "film": "HoTe", "fit": 1}, "method": "One abrupt interface between two stoichiometric slabs in vacuum, at 0 K, with the film strained to the substrate. Indices are on the axes of each space group's standard setting. Each crystal was relaxed beforehand in r²SCAN+rVV10 in VASP. The learned potential PET-MAD ranked its faces and endings, and with D3 chose the arrangement, and but for magnetic metals and some other magnets set the film's thinning and inner displacements and each slab's far face, which DFT holds as they are. r²SCAN+rVV10 in our DFT code (PAW, 480 eV, dipole correction) relaxed up to 6 Å on each side of the interface, and the same atoms of each slab alone, for up to three pairs of endings. The values are those of the pair with the highest work of separation less the cost of its two cuts, which is the potential's less what the bare slabs gain in DFT.", "check_against_measurements": {"summary": "The works were compared with published values for 30 pairs. The 6 pairs of solid elements, whose values rest on estimated surface energies, were 0.27 J/m² off (root mean square), but the 24 of a metal on a carbide, nitride or boride, mostly measured as liquid drops and then raised by 28% (the median by which the solid metals' calculated surface energies exceed their liquids' measured surface tensions), were 1.3 J/m² too high on average, and their differences hardly beat predicting none (1.15 against 1.26 J/m²). The work functions of 41 faces, nearly all of elements, were 0.31 eV off, and 0.11 eV too low on average. Works between other compounds, and the distance, are unchecked. About a fifth of the library was added after this comparison: most of its magnets, ordered alloys and semimetals, every crystal of over 24 atoms, and those with Pr, Nd or a noble gas.", "properties": {"work of separation": {"bar": "missed, with an error in a change of 1.18 J/m², against a bar of 0.45 and 1.44 for predicting no change", "least_change_taken_as_resolved": "1.45 J/m²"}, "contact potential": {"bar": "missed, with an error in a change of 0.41 eV, against a bar of 0.30 and 0.82 for predicting no change", "least_change_taken_as_resolved": "0.45 eV"}}}, "known_limit": "Where our DFT code holds a lanthanide's 4f shell in the core, it uses pslibrary's PAW files with an added f projector. That projector was set by agreement with VASP, so a repeat in VASP isn't wholly independent.", "warnings": ["The 4f electrons of Ho are held in the core, as for a trivalent atom, by pslibrary's PAW files with an added f projector that was set by agreement with VASP.", "Nothing tests how far the two crystals would react in time, or whether this interface could be grown. Other faces, endings or oxygen contents can give very different values."], "substrate": {"formula": "Nb5N6", "space_group": "P6_3/mcm", "lattice_lengths_A": [5.2, 5.2, 10.387], "face": "(0001)", "cells_in_the_ending": 1, "outer_planes_before_relaxing": "Nb, N₃ at 1.3 Å, Nb₃ at 2.6 Å (the cut goes through a plane of Nb₂, and leaves it partly filled, with Nb)", "on_the_relaxed_bare_face": "each element's outermost atom lies at a depth of 0.0 Å for Nb and 0.9 Å for N", "bare_work_function_eV": 3.51}, "film": {"formula": "HoTe", "space_group": "Fm-3m", "lattice_lengths_A": [6.089, 6.089, 6.089], "face": "(100)", "cells_in_the_ending": 1, "outer_planes_before_relaxing": "HoTe, HoTe at 3.0 Å", "on_the_relaxed_bare_face": "each element's outermost atom lies at a depth of 0.0 Å for Te and 0.6 Å for Ho", "note": "The lattice lengths are the unstrained crystal's, and the bare levels the strained film's.", "bare_work_function_eV": 3.12}, "fit": "6 cells of HoTe(100) on 5 of Nb₅N₆(0001), with [01-1] along [1-100], in 117.1 Å² and 213 atoms; the film is strained by +4.6% and +0.7% in the plane and −0.5% along its normal", "values": {"work_of_separation_J_per_m2": 1.28, "shortest_distance_across_A": 2.77, "contact_potential_eV": -0.39}, "standard_errors": {}, "definitions": {"work_of_separation_J_per_m2": "The energy to part the interface into two relaxed slabs, with the film still strained.", "shortest_distance_across_A": "The shortest distance between an atom of the substrate and one of the film.", "contact_potential_eV": "The film's work function less the substrate's, on the bare faces that join."}, "search": ["the learned potential PET-MAD, with D3's dispersion, relaxed 32 placings, and has a work of separation of 1.23 J/m² for this one", "Nb₅N₆ ends, before relaxing and in one cell of its face, in Nb, N₃ at 1.3 Å, Nb₃ at 2.6 Å (the cut goes through a plane of Nb₂, and leaves it partly filled, with Nb)", "HoTe ends, before relaxing and in one cell of its face, in HoTe, HoTe at 3.0 Å", "the potential has no spin, and was given Y in place of Ho"], "other_endings": [], "bonding": "shortest distance across 2.77 Å (Te–Nb, the film's atom first); contacts within 1.17 times their covalent radii and 0.7 Å of both atoms' shortest: Te–Nb 5.1 per nm² at 2.77–3.02 Å, Ho–Nb 5.1 per nm² at 3.44–3.63 Å", "structure": {"cell_A": [[0.0, 9.006, 0.0], [-12.999, -4.503, 0.0], [0.0, 0.0, 40.32]], "symbols": "Nb N N N Nb Nb Nb N N N Nb Nb N N N Nb Nb Nb N N N Nb Nb N N N Nb Nb Nb N N N Nb Nb N N N Nb Nb Nb N N N Nb Nb N N N Nb Nb Nb N N N Nb Nb N N N Nb Nb Nb N N N Nb Nb N N N Nb Nb Nb N N N Nb Nb N N N Nb Nb Nb N N N Nb Nb N N N Nb Nb Nb N N N Nb Nb N N N Nb Nb Nb N N N Nb Nb N N N Nb Nb Nb N N N Nb Nb N N N Nb Nb Nb N N N Nb Nb N N N Nb Nb Nb N N N Nb Nb N N N Nb Nb Nb N N N Nb Nb N N N Nb Nb Nb N N N Nb Ho Te Ho Te Ho Te Ho Te Ho Te Ho Te Ho Te Ho Te Ho Te Ho Te Ho Te Ho Te Ho Te Ho Te Ho Te Ho Te Ho Te Ho Te Ho Te Ho Te Ho Te Ho Te Ho Te Ho Te", "substrate_atoms": 165, "positions_from_the_learned_potential_A": [[-7.8, 1.5, 6.65], [-6.12, 1.51, 7.55], [-8.64, 2.94, 7.54], [-8.63, 0.04, 7.55], [-12.12, 3.05, 8.9], [-6.89, -0.04, 8.9], [-9.58, 1.48, 8.9], [-8.63, 0.01, 10.21], [-6.09, 1.52, 10.21], [-8.67, 2.96, 10.21], [-10.4, 3.0, 11.48], [-7.8, 1.5, 11.49], [-6.97, -0.0, 12.76], [-12.11, 2.97, 12.76], [-9.51, 1.53, 12.76], [-6.04, 1.46, 14.09], [-8.71, -0.0, 14.09], [-8.64, 3.04, 14.09], [-12.11, 2.97, 15.42], [-9.51, 1.53, 15.42], [-6.97, -0.0, 15.42], [-7.8, 1.49, 16.69], [-10.4, 3.0, 16.69], [-6.1, 1.53, 17.96], [-8.68, 2.96, 17.96], [-8.63, 0.01, 17.97], [-12.13, 3.05, 19.27], [-6.9, -0.04, 19.29], [-9.59, 1.48, 19.29], [-8.63, 0.05, 20.63], [-6.14, 1.51, 20.61], [-8.65, 2.94, 20.63], [-7.81, 1.5, 21.6], [-2.6, 1.5, 6.65], [-0.92, 1.51, 7.55], [-3.44, 2.94, 7.54], [-3.43, 0.04, 7.55], [-6.92, 3.05, 8.9], [-1.69, -0.04, 8.9], [-4.38, 1.48, 8.9], [-3.43, 0.01, 10.21], [-0.89, 1.52, 10.21], [-3.47, 2.96, 10.21], [-5.2, 3.0, 11.48], [-2.6, 1.5, 11.49], [-1.77, -0.0, 12.76], [-6.91, 2.97, 12.76], [-4.32, 1.53, 12.76], [-0.84, 1.46, 14.09], [-3.51, -0.0, 14.09], [-3.44, 3.04, 14.09], [-6.91, 2.97, 15.42], [-4.32, 1.53, 15.42], [-1.77, -0.0, 15.42], [-2.6, 1.5, 16.69], [-5.2, 3.0, 16.69], [-0.9, 1.53, 17.96], [-3.48, 2.96, 17.96], [-3.43, 0.01, 17.96], [-6.93, 3.05, 19.29], [-1.7, -0.04, 19.29], [-4.4, 1.48, 19.29], [-3.43, 0.04, 20.63], [-0.93, 1.51, 20.62], [-3.45, 2.95, 20.63], [-2.6, 1.5, 21.57], [-5.2, 6.0, 6.65], [-3.52, 6.01, 7.55], [-6.04, -1.56, 7.54], [-6.03, 4.54, 7.55], [-9.52, -1.45, 8.9], [-4.29, 4.46, 8.9], [-6.98, 5.99, 8.9], [-6.03, 4.51, 10.21], [-3.49, 6.03, 10.21], [-6.07, -1.54, 10.21], [-7.8, -1.5, 11.48], [-5.2, 6.0, 11.49], [-4.37, 4.5, 12.76], [-9.51, -1.53, 12.76], [-6.91, 6.04, 12.76], [-3.44, 5.96, 14.09], [-6.11, 4.5, 14.09], [-6.04, -1.46, 14.09], [-9.51, -1.53, 15.42], [-6.91, 6.04, 15.42], [-4.37, 4.5, 15.42], [-5.2, 6.0, 16.69], [-7.8, -1.51, 16.7], [-3.49, 6.03, 17.95], [-6.08, -1.54, 17.96], [-6.04, 4.51, 17.96], [-9.52, -1.45, 19.28], [-4.29, 4.46, 19.28], [-6.98, 5.99, 19.3], [-6.01, 4.56, 20.62], [-3.51, 6.01, 20.58], [-6.03, -1.57, 20.63], [-5.15, 6.0, 21.58], [-10.4, -3.01, 6.65], [-8.72, -2.99, 7.55], [-11.24, -1.56, 7.54], [-11.23, 4.54, 7.55], [-1.72, 3.05, 8.9], [-9.49, 4.46, 8.9], [-12.18, -3.02, 8.9], [-11.23, 4.51, 10.21], [-8.69, -2.98, 10.21], [-11.27, -1.54, 10.21], [-13.0, -1.5, 11.48], [-10.4, -3.01, 11.49], [-9.57, 4.5, 12.76], [-1.72, 2.97, 12.76], [-12.11, -2.97, 12.76], [-8.64, 5.96, 14.09], [-11.31, 4.5, 14.09], [-11.24, -1.46, 14.09], [-1.72, 2.97, 15.42], [-12.11, -2.97, 15.42], [-9.57, 4.5, 15.42], [-10.4, -3.01, 16.69], [-0.01, 3.0, 16.69], [-8.69, -2.98, 17.96], [-11.28, -1.54, 17.95], [-11.23, 4.51, 17.96], [-1.72, 3.06, 19.29], [-9.49, 4.46, 19.28], [-12.19, -3.02, 19.28], [-11.24, 4.55, 20.61], [-8.73, -2.99, 20.62], [-11.25, -1.56, 20.62], [-10.41, -3.0, 21.56], [-13.0, 1.5, 6.65], [-11.32, 1.51, 7.55], [-0.84, 7.45, 7.54], [-0.83, 4.54, 7.55], [-4.32, -1.45, 8.9], [-12.09, -0.04, 8.9], [-1.78, 5.99, 8.9], [-0.83, 4.51, 10.21], [-11.29, 1.52, 10.21], [-0.87, 7.47, 10.21], [-2.6, 7.5, 11.48], [-13.0, 1.5, 11.49], [-12.17, -0.0, 12.76], [-4.32, 7.47, 12.76], [-1.72, 6.04, 12.76], [-11.24, 1.46, 14.09], [-0.91, 4.5, 14.09], [-0.84, 7.55, 14.09], [-4.32, 7.47, 15.42], [-1.72, 6.04, 15.42], [-12.17, -0.0, 15.42], [-13.0, 1.49, 16.68], [-2.6, 7.5, 16.69], [-11.29, 1.53, 17.94], [-0.88, 7.47, 17.95], [-0.83, 4.51, 17.96], [-4.32, -1.45, 19.28], [-12.1, -0.04, 19.27], [-1.78, 5.99, 19.28], [-0.82, 4.56, 20.61], [-11.32, 1.51, 20.56], [-0.83, 7.44, 20.61], [-12.96, 1.5, 21.59], [-6.5, 6.02, 33.14], [-4.33, 3.76, 33.67], [-4.33, 3.77, 30.55], [-6.49, 6.02, 30.23], [-6.46, 6.04, 27.07], [-4.37, 3.77, 27.44], [-4.34, 3.9, 24.46], [-6.69, 6.01, 24.04], [-6.5, 1.51, 33.14], [-4.33, -0.74, 33.67], [-4.33, -0.73, 30.55], [-6.49, 1.52, 30.23], [-6.58, 1.51, 27.08], [-4.34, -0.71, 27.44], [-4.35, -0.88, 24.46], [-6.32, 1.51, 24.05], [-10.83, -2.99, 33.14], [-8.66, 3.76, 33.67], [-8.66, 3.77, 30.55], [-10.83, -2.98, 30.23], [-10.88, -2.98, 27.24], [-8.68, 3.8, 27.43], [-8.67, 3.58, 24.44], [-10.9, -2.99, 24.26], [-10.83, 1.51, 33.14], [-8.66, -0.74, 33.67], [-8.66, -0.73, 30.55], [-10.83, 1.52, 30.23], [-10.83, 1.53, 26.89], [-8.69, -0.75, 27.44], [-8.67, -0.56, 24.45], [-10.83, 1.51, 23.8], [-2.16, 1.51, 33.14], [-13.0, 3.76, 33.67], [-12.99, 3.77, 30.55], [-2.16, 1.52, 30.23], [-2.18, 1.56, 27.24], [-0.03, 8.24, 27.42], [-0.03, 8.09, 24.42], [-2.14, 1.51, 24.27], [-2.16, 6.02, 33.14], [-13.0, -0.74, 33.67], [-12.99, -0.73, 30.55], [-2.16, 6.02, 30.23], [-2.21, 6.02, 26.88], [-0.01, 3.82, 27.42], [-0.04, 3.94, 24.42], [-2.23, 6.02, 23.79]], "relaxed_positions_A": [[-7.8, 1.5, 6.65], [-6.12, 1.51, 7.55], [-8.64, 2.94, 7.54], [-8.63, 0.04, 7.55], [-12.12, 3.05, 8.9], [-6.89, -0.04, 8.9], [-9.58, 1.48, 8.9], [-8.63, 0.01, 10.21], [-6.09, 1.52, 10.21], [-8.67, 2.96, 10.21], [-10.4, 3.0, 11.48], [-7.8, 1.5, 11.49], [-6.97, 0.0, 12.76], [-12.11, 2.97, 12.76], [-9.51, 1.53, 12.76], [-6.04, 1.46, 14.09], [-8.71, 0.0, 14.09], [-8.64, 3.04, 14.09], [-12.11, 2.97, 15.42], [-9.51, 1.53, 15.42], [-6.97, 0.0, 15.42], [-7.8, 1.5, 16.72], [-10.4, 3.0, 16.67], [-6.09, 1.52, 17.92], [-8.67, 2.97, 17.94], [-8.63, 0.02, 17.95], [-12.13, 3.06, 19.26], [-6.89, -0.03, 19.27], [-9.6, 1.49, 19.29], [-8.62, 0.05, 20.63], [-6.1, 1.52, 20.54], [-8.65, 2.95, 20.63], [-7.76, 1.51, 21.58], [-2.6, 1.5, 6.65], [-0.92, 1.51, 7.55], [-3.44, 2.94, 7.54], [-3.43, 0.04, 7.55], [-6.92, 3.05, 8.9], [-1.69, -0.04, 8.9], [-4.38, 1.48, 8.9], [-3.43, 0.01, 10.21], [-0.89, 1.52, 10.21], [-3.47, 2.96, 10.21], [-5.2, 3.0, 11.48], [-2.6, 1.5, 11.49], [-1.77, 0.0, 12.76], [-6.91, 2.97, 12.76], [-4.32, 1.53, 12.76], [-0.84, 1.46, 14.09], [-3.51, 0.0, 14.09], [-3.44, 3.04, 14.09], [-6.91, 2.97, 15.42], [-4.32, 1.53, 15.42], [-1.77, 0.0, 15.42], [-2.59, 1.5, 16.72], [-5.2, 3.0, 16.66], [-0.89, 1.52, 17.92], [-3.47, 2.97, 17.93], [-3.43, 0.01, 17.93], [-6.92, 3.06, 19.26], [-1.69, -0.04, 19.26], [-4.39, 1.48, 19.26], [-3.43, 0.04, 20.59], [-0.93, 1.52, 20.58], [-3.45, 2.95, 20.59], [-2.59, 1.51, 21.53], [-5.2, 6.0, 6.65], [-3.52, 6.01, 7.55], [-6.04, -1.56, 7.54], [-6.03, 4.54, 7.55], [-9.52, -1.45, 8.9], [-4.29, 4.46, 8.9], [-6.98, 5.99, 8.9], [-6.03, 4.51, 10.21], [-3.49, 6.03, 10.21], [-6.07, -1.54, 10.21], [-7.8, -1.5, 11.48], [-5.2, 6.0, 11.49], [-4.37, 4.5, 12.76], [-9.51, -1.53, 12.76], [-6.91, 6.04, 12.76], [-3.44, 5.96, 14.09], [-6.11, 4.5, 14.09], [-6.04, -1.46, 14.09], [-9.51, -1.53, 15.42], [-6.91, 6.04, 15.42], [-4.37, 4.5, 15.42], [-5.2, 6.0, 16.72], [-7.8, -1.5, 16.67], [-3.49, 6.02, 17.93], [-6.07, -1.53, 17.93], [-6.04, 4.51, 17.93], [-9.52, -1.43, 19.26], [-4.29, 4.47, 19.25], [-6.99, 5.99, 19.25], [-6.02, 4.55, 20.57], [-3.54, 6.02, 20.57], [-6.05, -1.56, 20.57], [-5.21, 6.0, 21.56], [-10.4, -3.01, 6.65], [-8.72, -2.99, 7.55], [-11.24, -1.56, 7.54], [-11.23, 4.54, 7.55], [-1.72, 3.05, 8.9], [-9.49, 4.46, 8.9], [-12.18, -3.02, 8.9], [-11.23, 4.51, 10.21], [-8.69, -2.98, 10.21], [-11.27, -1.54, 10.21], [-13.0, -1.5, 11.48], [-10.4, -3.01, 11.49], [-9.57, 4.5, 12.76], [-1.72, 2.97, 12.76], [-12.11, -2.97, 12.76], [-8.64, 5.96, 14.09], [-11.31, 4.5, 14.09], [-11.24, -1.46, 14.09], [-1.72, 2.97, 15.42], [-12.11, -2.97, 15.42], [-9.57, 4.5, 15.42], [-10.39, -3.0, 16.72], [0.0, 3.0, 16.66], [-8.69, -2.98, 17.93], [-11.27, -1.53, 17.92], [-11.23, 4.51, 17.93], [-1.72, 3.07, 19.25], [-9.49, 4.46, 19.26], [-12.2, -3.02, 19.24], [-11.23, 4.56, 20.57], [-8.74, -2.98, 20.58], [-11.26, -1.56, 20.57], [-10.42, -3.0, 21.53], [-13.0, 1.5, 6.65], [-11.32, 1.51, 7.55], [-0.84, 7.45, 7.54], [-0.83, 4.54, 7.55], [-4.32, -1.45, 8.9], [-12.09, -0.04, 8.9], [-1.78, 5.99, 8.9], [-0.83, 4.51, 10.21], [-11.29, 1.52, 10.21], [-0.87, 7.47, 10.21], [-2.6, 7.5, 11.48], [-13.0, 1.5, 11.49], [-12.17, 0.0, 12.76], [-4.32, 7.47, 12.76], [-1.72, 6.04, 12.76], [-11.24, 1.46, 14.09], [-0.91, 4.5, 14.09], [-0.84, 7.55, 14.09], [-4.32, 7.47, 15.42], [-1.72, 6.04, 15.42], [-12.17, 0.0, 15.42], [-12.99, 1.5, 16.72], [-2.6, 7.5, 16.66], [-11.28, 1.52, 17.93], [-0.87, 7.48, 17.93], [-0.84, 4.51, 17.93], [-4.33, -1.44, 19.25], [-12.1, -0.03, 19.26], [-1.79, 5.99, 19.27], [-0.82, 4.55, 20.57], [-11.34, 1.52, 20.56], [-0.85, 7.45, 20.57], [-12.98, 1.51, 21.6], [-6.49, 5.98, 33.05], [-4.32, 3.73, 33.58], [-4.32, 3.73, 30.45], [-6.49, 5.99, 30.14], [-6.27, 6.02, 27.03], [-4.33, 3.64, 27.35], [-4.27, 4.06, 24.41], [-6.75, 6.01, 24.07], [-6.49, 1.48, 33.05], [-4.32, -0.78, 33.58], [-4.32, -0.77, 30.45], [-6.49, 1.48, 30.14], [-6.69, 1.5, 27.01], [-4.32, -0.63, 27.35], [-4.29, -1.06, 24.42], [-6.15, 1.49, 24.05], [-10.83, -3.03, 33.05], [-8.66, 3.73, 33.58], [-8.66, 3.73, 30.45], [-10.82, -3.02, 30.14], [-11.0, -3.01, 27.21], [-8.65, 3.88, 27.33], [-8.67, 3.33, 24.36], [-10.73, -3.0, 24.28], [-10.83, 1.48, 33.05], [-8.66, -0.78, 33.58], [-8.66, -0.77, 30.45], [-10.82, 1.48, 30.14], [-10.72, 1.52, 26.88], [-8.66, -0.87, 27.32], [-8.65, -0.35, 24.35], [-11.06, 1.49, 23.87], [-2.16, 1.48, 33.05], [-12.99, 3.73, 33.58], [-12.99, 3.73, 30.45], [-2.15, 1.48, 30.14], [-2.0, 1.53, 27.2], [0.0, 8.13, 27.37], [0.01, 8.28, 24.42], [-2.22, 1.49, 24.27], [-2.16, 5.98, 33.05], [-12.99, -0.78, 33.58], [-12.99, -0.77, 30.45], [-2.15, 5.99, 30.14], [-2.26, 5.99, 26.9], [0.02, 3.88, 27.37], [-0.03, 3.73, 24.42], [-1.98, 6.01, 23.87]], "largest_force_eV_per_A": 0.034}, "run_times": ["structure search with the learned potential PET-MAD and D3 (213 atoms): 283 s on 16 vCPUs (AMD EPYC).", "r²SCAN+rVV10 relaxation of a slab in our DFT code, 4 runs (165 to 213 atoms): 2,256 to 8,931 s each on 16 vCPUs (AMD EPYC, Intel Xeon).", "r²SCAN+rVV10 single point of a slab in our DFT code (213 atoms): 3,518 s on 60 vCPUs (Intel Xeon).", "r²SCAN+rVV10 single point of a slab in our DFT code (165 atoms): 2,085 s on 16 vCPUs (Intel Xeon).", "r²SCAN+rVV10 relaxation of a slab in our DFT code (48 atoms): 69 s on 16 vCPUs (Intel Xeon).", "r²SCAN+rVV10 single point of a slab in our DFT code (48 atoms): 108 s on 16 vCPUs (Intel Xeon)."]}